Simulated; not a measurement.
{"material": "amorphous Zn₇₄Si₂₆ oxide", "nominal_atomic_percent": {"O": 55.75, "Si": 11.5, "Zn": 32.74}, "how_its_cells_were_made": "The learned potential PET-MAD-S 1.6 cooled 6 melts of about 100 atoms (starting temperature 3100 to 4000 K) at 69 to 87 K/ps, with its pressure corrected to DFT's, to 45% of their starting temperature, and then to 300 K in a few ps. VASP, in r²SCAN+rVV10 without spin, then relaxed each glass's atoms and volume at 0 K. Springs kept the hot anions from pairing. So fast a quench leaves more disorder than a real glass has, and the composition may really crystallise or unmix.", "cell": "Number 4 of 6. One cell's values scatter about the glass's.", "atoms_in_the_cell": {"O": 57, "Si": 12, "Zn": 33}, "structure": {"method": "A learned potential's quench, last relaxed in r²SCAN+rVV10 by our DFT code.", "cubic_cell_side_angstrom": 10.888, "positions_angstrom": {"O": [[6.68, 4.8, 6.94], [3.59, 8.84, 4.7], [10.19, 0.25, 3.34], [9.69, 3.5, 3.48], [7.47, 0.37, 4.79], [10.24, 2.12, 1.04], [6.7, 8.84, 5.52], [5.81, 2.31, 6.68], [10.13, 3.27, 9.02], [2.11, 8.69, 0.52], [10.76, 5.79, 4.77], [4.16, 7.21, 2.68], [9.3, 9.62, 5.87], [5.29, 7.02, 0.3], [5.62, 4.38, 9.81], [2.39, 6.44, 4.46], [1.97, 10.27, 7.73], [2.38, 2.91, 9.72], [1.01, 0.08, 0.33], [7.91, 3.45, 0.94], [0.61, 5.59, 9.07], [4.78, 4.79, 1.67], [8.51, 1.22, 10.35], [0.48, 4.42, 0.6], [2.94, 10.8, 2.08], [8.29, 6.81, 10.65], [3.0, 7.98, 8.72], [8.13, 6.45, 5.52], [1.63, 0.02, 5.14], [0.59, 4.1, 6.94], [0.35, 8.16, 4.25], [5.04, 10.28, 7.32], [6.59, 6.26, 2.72], [7.94, 1.01, 2.02], [0.03, 0.88, 7.07], [8.12, 0.61, 7.89], [9.23, 6.26, 2.25], [4.54, 1.12, 4.02], [9.48, 8.79, 1.04], [2.63, 1.78, 6.76], [0.03, 6.96, 0.28], [1.72, 2.46, 2.63], [3.62, 10.56, 10.4], [2.55, 5.87, 10.73], [6.11, 1.41, 9.41], [6.81, 3.36, 3.68], [10.26, 8.97, 8.93], [4.89, 6.79, 5.29], [7.26, 7.03, 8.17], [9.23, 5.36, 7.64], [5.13, 2.0, 1.44], [8.93, 2.75, 5.89], [8.3, 8.86, 3.59], [1.2, 7.23, 6.67], [7.24, 9.81, 9.75], [4.07, 3.99, 4.99], [3.55, 4.81, 7.87]], "Si": [[2.46, 10.26, 0.64], [3.72, 7.31, 4.23], [5.25, 6.36, 1.8], [9.38, 7.14, 0.91], [1.57, 0.55, 6.68], [7.45, 0.45, 9.4], [7.84, 5.98, 7.04], [0.97, 6.92, 5.09], [0.95, 5.71, 10.69], [10.54, 4.59, 8.18], [7.95, 9.68, 4.96], [8.64, 1.99, 0.88]], "Zn": [[6.56, 6.17, 9.88], [4.83, 1.02, 10.76], [10.27, 4.06, 5.3], [3.46, 1.93, 2.44], [9.48, 2.12, 7.6], [7.1, 3.35, 5.59], [9.14, 1.69, 4.17], [4.9, 8.85, 6.16], [9.47, 7.16, 3.98], [0.02, 9.96, 4.68], [8.19, 4.55, 2.65], [8.86, 10.15, 2.21], [0.3, 3.7, 2.35], [6.32, 1.43, 3.17], [5.03, 4.13, 3.45], [3.7, 9.9, 8.56], [4.12, 2.17, 5.6], [4.74, 5.11, 6.36], [6.44, 0.49, 6.64], [0.62, 2.66, 10.47], [8.33, 8.31, 9.31], [3.2, 10.56, 4.0], [0.16, 9.19, 10.77], [1.11, 8.59, 8.08], [2.47, 6.33, 7.83], [6.71, 7.17, 4.42], [5.91, 3.18, 8.35], [0.62, 0.95, 2.13], [9.72, 10.27, 7.62], [2.2, 3.3, 7.81], [3.47, 7.59, 10.59], [6.01, 3.56, 0.67], [3.61, 4.4, 9.96]]}}, "density": {"method": "The volume that VASP's r²SCAN+rVV10 gave after the learned potential's quench.", "known_error": "It was 4% from the measured density (root mean square) in 45 oxide glasses and dense films.", "g_per_cm3": 4.38}, "thermal_conductivity": {"method": "Calculated by the harmonic theory of Allen and Feldman, in r²SCAN+rVV10 without spin, by our plane-wave PAW DFT code. That relaxed the cell's atoms again at its volume, to 0.003 eV/Å, and found its force constants by perturbation theory, at 500 eV and Γ. They were interpolated to 4×4×4 wavevectors, with the long-ranged forces of the Born charges. A mode's diffusivity sums its couplings to the others by the heat flux, and we gave that sum's delta function a Gaussian's standard deviation of 1.1 meV, which is four spacings of the lower half of the modes. The modes have Bose–Einstein statistics, and the structure is frozen at every temperature. Anharmonicity, the long free paths of sound waves, any electrons' heat and a film's interfaces are left out.", "known_error": "It usually reads low, and it failed its check on films. For about 55 bulk oxide glasses at room temperature, it gave a median 0.8 of the measured value, and 0.65 to 1.1 for eight in ten. About a quarter of those were measured as diffusivities, which we multiplied by our own heat capacities. For 19 oxide and nitride films the median was 0.8 too, but that range was 0.5 to 1.6, and it predicted the changes between one laboratory's films no better than assuming none. In–Zn and In–Ga–Zn oxides read 0.45 to 0.75, and no oxide of Hf or Zr could be checked. Other temperatures are nearly unchecked, and the cold values can be much lower still, as Si₃N₄'s was at 100 K.", "at_300_k_w_per_m_k": 0.645, "along_x_y_and_z_at_300_k_w_per_m_k": [0.66, 0.607, 0.667], "by_temperature_w_per_m_k": {"100 K": 0.4, "150 K": 0.501, "200 K": 0.567, "250 K": 0.612, "300 K": 0.645, "400 K": 0.687, "500 K": 0.712, "600 K": 0.727}}, "dielectric_response": {"method": "Perturbation theory in r²SCAN+rVV10 by our DFT code, on a shifted 2×2×2 mesh, with the ions' part from the harmonic modes at Γ. One soft mode can dominate that part in a cell.", "known_error": "These weren't themselves checked against measurements. In 356 oxide cells both constants were a median 2% above those of a method in VASP, whose static constant erred by about 25% against measured oxides. That one was 1.6 to 1.8 times too high for five of nine films with much La or Zr, and only 0.4 to 0.6 of the four highest measured constants, those of Nb₂O₅, SrTa₂O₆, LaLuO₃ and a bismuth borate.", "electronic_dielectric_constant": 3.25, "static_dielectric_constant": 8.96, "mean_born_charges_e": {"O": -1.85, "Si": 3.15, "Zn": 2.05}}, "run_times": ["r²SCAN+rVV10 relaxation, perturbation theory with a field and Allen–Feldman sums in our DFT code (102 atoms): 591 s on 16 vCPUs (AMD EPYC)."]}